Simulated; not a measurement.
{"formula": "K3Pb2TaS6", "space_group": "C2/m", "property": "relaxed structure and formation energy", "method": {"name": "r²SCAN+rVV10", "program": "dft"}, "notes": ["A learned potential took the relaxation's first steps, and DFT finished it. No distortion of lower symmetry was looked for, except any that an order of spins or orbitals brings, so the crystal may be unstable against one.", "The values with spin–orbit coupling rest on a further run, with no atom moved. All the others leave it out. In our tests on four compounds of Pb, formation energies lay 0.12 eV per atom below measured enthalpies on average without the coupling, and 0.03 below with it.", "The hull is built from a list of measured and predicted phases of these elements, in the same method. Most of those were relaxed by a learned potential and then loosely by DFT, which in a few left the potential's cell as it was.", "In our tests the cohesive energies of 22 transition metals missed by 0.4 eV per atom on average, and a compound carries its elements' errors in proportion.", "Without spin–orbit coupling, which lowers free atoms of Tl, Pb, Bi and Po, the cohesive energy is too high.", "A label such as K1 counts that element's sites, in the structure's order.", "The formation energy is relative to bcc K, fcc Pb, bcc Ta and orthorhombic S₈.", "Our list of phases has no other structure of this formula, so none was compared.", "With spin–orbit coupling a gap in r²SCAN+rVV10 is usually too narrow, so it needn't be nearer the real one than the gap without."], "caution": "Some of these results are doubtful; see the notes after them.", "values": {"formation_energy_eV_per_atom": -1.17, "energy_above_hull_meV_per_atom": 41, "cohesive_energy_eV_per_atom": 4.15, "band_gap_eV": 1.38, "gap_is_direct": false, "least_direct_gap_eV": 1.39, "density_g_per_cm3": 4.89, "volume_Å3_per_atom": 25.59, "magnetic_order": "none", "formation_energy_with_spin_orbit_eV_per_atom": -1.128, "band_gap_with_spin_orbit_eV": 1.25, "least_direct_gap_with_spin_orbit_eV": 1.25, "dimensions_of_bonding": 3, "is_polar": false, "nearest_neighbours_Å": {"Ta–S": 2.49, "Pb–S": 2.92, "K–S": 3.06}, "neighbours": {"K1": "6 S (4 at 3.06 and 2 at 3.42 Å) [KS₆ octahedron, uneven bonds, angles 71 to 109°]", "K2": "6 S (2 at 3.08, 2 at 3.12 and 2 at 3.32 Å) [KS₆ octahedron, angles 69 to 103°]", "Pb": "6 S at 2.92 Å [PbS₆ octahedron, angles 74 to 99°]", "Ta": "6 S at 2.49 Å [TaS₆ octahedron]", "S1": "1 Ta at 2.49 Å, 2 Pb at 2.92 Å and 3 K (2 at 3.12 and 1 at 3.42 Å)", "S2": "1 Ta at 2.49 Å, 2 Pb at 2.92 Å and 3 K (1 at 3.06, 1 at 3.08 and 1 at 3.32 Å)"}, "shortest_distances_of_other_pairs_Å": {"K–K": 3.96}, "lowest_mixture_of_other_formulas": [{"formula": "K3TaS4", "space_group": "Pnma", "share_of_atoms": 0.667, "formation_energy_eV_per_atom": -1.481, "structure_is_from": "the Materials Project"}, {"formula": "PbS", "space_group": "Fm-3m", "share_of_atoms": 0.333, "formation_energy_eV_per_atom": -0.671, "structure_is_from": "the Materials Project"}], "energy_above_that_mixture_meV_per_atom": 41}, "structure": {"cell": {"a": 7.11, "b": 12.262, "c": 7.438, "beta": 108.7}, "sites": [["K", "2a", 0, 0, 0], ["K", "4g", 0, 0.3227, 0], ["Pb", "4h", 0, 0.165, 0.5], ["Ta", "2d", 0, 0.5, 0.5], ["S", "4i", 0.2834, 0, 0.7045], ["S", "8j", 0.2114, 0.3557, 0.7016]], "relaxed_in": "r²SCAN+rVV10", "before_relaxation": {"source": "a calculated one from the Alexandria database", "space_group": "C2/m", "cell": {"a": 7.182, "b": 12.41, "c": 7.567, "beta": 108.72}, "sites": [["K", "2a", 0, 0, 0], ["K", "4g", 0, 0.326, 0], ["Pb", "4h", 0, 0.1657, 0.5], ["Ta", "2d", 0, 0.5, 0.5], ["S", "4i", 0.2828, 0, 0.6999], ["S", "8j", 0.2103, 0.3564, 0.6997]]}}, "notes_on_the_results": {"notes": ["Through its 6 S, Pb shares edges with 3 Pb and 3 Ta. Through its 6 S, Ta shares edges with 6 Pb. That count leaves out K.", "No moments survive from a start with parallel spins.", "The band gap is indirect, from the zone-boundary point k = (0.5, 0.5, 0) to the zone-boundary point k = (0, 1, 0.5). The least direct gap lies at the zone-boundary point k = (0.5, 0.5, −0.5). Here k is in the reciprocal axes of the conventional cell.", "Spin–orbit coupling narrows the gap in r²SCAN+rVV10 little, if at all. In our tests on such compounds of Pb, Bi or Po, that gap was typically 20 to 30% narrower than HSE06's, which may itself be too wide."], "on_the_method": {"known_error": "On compounds with a large volume per atom in our tests, it missed measured formation enthalpies by 0.06 eV per atom and volumes by 1.7% on average. Its competing phases and elements may have used any of our builds. Put on one zero, their energies agreed within 0.13 meV per atom in nine of ten, but about one magnetic run in fifty ended in another state."}}, "run_times": {"relaxation_and_ground_state": ["The learned potential PET-MAD, first guess at the structure, which DFT may not use (12 atoms): 17 s on 4 vCPUs (Intel Xeon).", "r²SCAN+rVV10 single point, 2 runs (12 atoms): 11 s (3×3×3 k-mesh) and 20 s (32 k-points, spin-polarised) on 4 vCPUs (Intel Xeon).", "r²SCAN+rVV10 single point (12 atoms, 135 k-points): 11 s on 16 vCPUs (Intel Xeon).", "r²SCAN+rVV10 relaxation (12 atoms, 32 k-points, 5 steps): 8 s on 16 vCPUs (Intel Xeon).", "r²SCAN+rVV10 single point with band energies, 2 runs (12 atoms, 32 k-points): 9 s (bands at 50 k-points) and 11 s (bands at 77 k-points) on 16 vCPUs (Intel Xeon).", "r²SCAN+rVV10+SOC single point with band energies, 2 runs (12 atoms, 3×3×3 k-mesh): 11 s (bands at 8 k-points) and 15 s (with a search for the band edges over many further k-points) on 16 vCPUs (Intel Xeon).", "Together these used 21 vCPU-minutes."]}}